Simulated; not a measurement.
{"formula": "Ti2Rh3Sn", "space_group": "P-3m1", "property": "Mössbauer parameters", "of": {"nucleus": "119Sn"}, "method": {"name": "r²SCAN", "program": "dft", "known_error": "In our tests its isomer shifts missed 27 measured ones by 0.12 mm/s on average, and its splittings were typically a quarter off, and too large for tin(II)."}, "notes": ["The parameters are for atoms at rest. Velocities are for the γ ray of 23.87 keV. The splitting has the sign of eQVzz, for the excited level's tabulated quadrupole moment Q of −132 mb (Stone, IAEA, INDC(NDS)-0833, 2021).", "The isomer shift is against CaSnO₃ or SnO₂, from the density at the nucleus by a straight line that is fitted to the measured shifts of 27 sites. How well it ranks similar crystals hasn't been tested.", "Spin–orbit coupling is left out, which can move the gradients at and beside Sn. In our tests it moved some heavy elements' by next to nothing, and Bi's in Bi₂Se₃ by over half."], "structure": {"cell": {"a": 4.384, "c": 11.21}, "sites": [["Ti", "1a", 0, 0, 0], ["Ti", "1b", 0, 0, 0.5], ["Ti", "2d", "1/3", "2/3", 0.1703], ["Rh", "2c", 0, 0, 0.2182], ["Rh", "2d", "1/3", "2/3", 0.4301], ["Rh", "2d", "1/3", "2/3", 0.9294], ["Sn", "2d", "1/3", "2/3", 0.6718]], "relaxed_in": "r²SCAN", "starting_structure": "a calculated one from the Alexandria database"}, "values": {"sites": {"Sn": {"isomer_shift_mm_per_s": 1.3, "quadrupole_splitting_mm_per_s": 0.38, "Vzz_1e21_V_per_m2": -4.62, "asymmetry": 0, "Vzz_axis": "along c (towards a neighbouring Rh)"}}}, "ground_state": {"method": "r²SCAN", "program": "dft", "energy_above_hull_meV_per_atom": 50, "magnetic_order": "none"}, "notes_on_the_results": {"notes": ["By Löwdin's projections, Sn's valence shell holds 1.34 s and 3.10 p electrons, of which the p orbital along the axis of Vzz holds 1.06 electrons, and the two across it 1.02 each on average. These counts move charge from anions to cations, so they compare only between sites with like neighbours, and to about 0.03 electron. In our tests an imbalance of under 0.2 electron followed the gradient poorly. In a few test crystals an s electron was worth about +3.6 mm/s of shift, and a p electron −0.4."]}, "run_times": {"this_property": ["r²SCAN single point with electric field gradients (12 atoms, 1,125 k-points): 13 s on 16 vCPUs (AMD EPYC).", "r²SCAN single point with electric field gradients (12 atoms, 605 k-points): 30 s on 4 vCPUs (AMD EPYC).", "r²SCAN single point (12 atoms, 605 k-points): 47 s on 4 vCPUs (AMD EPYC).", "Together these used 8.6 vCPU-minutes."]}}